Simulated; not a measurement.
{"formula": "Ac3Cu2GaO9", "space_group": "P-3m1", "property": "band gap", "method": {"name": "HSE06, without phonons or spin–orbit coupling, but for the values that name the coupling", "program": "dft", "known_error": "In our tests on nine magnetic oxides of copper, HSE06's gap was always wider than the measured one, by 1.4 eV on average."}, "notes": ["HSE06 can hold up moments and open a false gap in a compound of more than divalent copper that is really a metal.", "That is with the moments along c, and is only an estimate, since a magnet's band edges may be other states in the two methods.", "The remaining notes are on the crystal's structure and ground state.", "r²SCAN can choose the wrong magnetic order, or give one to a crystal that really has none."], "values": {"band_gap_eV": 1.63, "gap_type": "indirect", "valence_top_at": "K", "conduction_bottom_at": "L", "least_direct_gap_eV": 1.69, "least_direct_gap_at": "L", "band_gap_with_spin_orbit_eV": 1.63, "sizes_of_the_largest_moments_within_atomic_spheres_μB": {"Cu": 1.02, "O": 0.11}}, "structure": {"cell": {"a": 5.559, "c": 6.793}, "sites": [["Cu", "2d", "1/3", "2/3", 0.3343], ["Ga", "1a", 0, 0, 0], ["Ac", "1b", 0, 0, 0.5], ["Ac", "2d", "1/3", "2/3", 0.8327], ["O", "3f", 0.5, 0, 0.5], ["O", "6i", 0.1662, 0.8338, 0.1664]], "relaxed_in": "r²SCAN", "starting_structure": "a calculated one from the Alexandria database"}, "ground_state": {"method": "r²SCAN", "program": "dft", "energy_above_hull_meV_per_atom": 22, "band_gap_eV": 0.31, "band_gap_with_spin_orbit_eV": 0.31, "magnetic_order": "antiferromagnetic"}, "notes_on_the_results": {"notes": ["Spin–orbit coupling doesn't change the gap in r²SCAN on this structure, and so is taken not to change HSE06's."]}, "run_times": {"this_property": ["HSE06 single point with band energies (15 atoms, 36 k-points, bands at 4 k-points, spin-polarised): 96 s on 32 vCPUs (Intel Xeon)."]}}